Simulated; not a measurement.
{"formula": "C17H16N2O5", "space_group": "Cc", "property": "electric field gradients and quadrupole couplings", "method": {"name": "r²SCAN+rVV10", "program": "dft", "known_error": "In our tests on 74 crystals, 83 quadrupole couplings of various elements lay typically 10% from the measured ones, and within 25% four times in five, though small ones can be far off."}, "notes": ["The gradients are for atoms at rest. Vzz is the tensor's principal value of largest size. A coupling is the size of eQVzz/h, for the isotope's tabulated quadrupole moment Q (Stone, IAEA, INDC(NDS)-0833, 2021). A site's number counts its element's sites in the structure's order.", "Our tests had no ²H, and no ¹⁴N in a molecule. Where water or a CH₃, NH₃ or NH₄ group turns, a measured coupling is an average, and can be far smaller."], "caution": "Some of these results are doubtful; see the notes after them.", "values": {"sites": {"C1": {"Vzz_1e21_V_per_m2": -3.96, "asymmetry": 0.9}, "C2": {"Vzz_1e21_V_per_m2": 1.14, "asymmetry": 0.14}, "C3": {"Vzz_1e21_V_per_m2": 3.39, "asymmetry": 0.25}, "C4": {"Vzz_1e21_V_per_m2": -3.02, "asymmetry": 0.74}, "C5": {"Vzz_1e21_V_per_m2": 3.01, "asymmetry": 0.09}, "C6": {"Vzz_1e21_V_per_m2": 3.4, "asymmetry": 0.28}, "C7": {"Vzz_1e21_V_per_m2": 3.15, "asymmetry": 0.1}, "C8": {"Vzz_1e21_V_per_m2": 2.06, "asymmetry": 0.38}, "C9": {"Vzz_1e21_V_per_m2": 3.29, "asymmetry": 0.31}, "C10": {"Vzz_1e21_V_per_m2": 2.98, "asymmetry": 0.07}, "C11": {"Vzz_1e21_V_per_m2": 2.7, "asymmetry": 0.05}, "C12": {"Vzz_1e21_V_per_m2": 2.71, "asymmetry": 0.44}, "C13": {"Vzz_1e21_V_per_m2": -2.85, "asymmetry": 0.45}, "C14": {"Vzz_1e21_V_per_m2": 3.25, "asymmetry": 0.09}, "C15": {"Vzz_1e21_V_per_m2": 2.27, "asymmetry": 0.35}, "C16": {"Vzz_1e21_V_per_m2": 1.41, "asymmetry": 0.83}, "C17": {"Vzz_1e21_V_per_m2": -4.32, "asymmetry": 0.77}, "H1": {"Vzz_1e21_V_per_m2": 2.74, "asymmetry": 0.03, "isotope": "2H", "quadrupole_coupling_size_MHz": 0.189, "highest_NQR_line_MHz": 0.144}, "H2": {"Vzz_1e21_V_per_m2": 2.86, "asymmetry": 0.02, "isotope": "2H", "quadrupole_coupling_size_MHz": 0.198, "highest_NQR_line_MHz": 0.149}, "H3": {"Vzz_1e21_V_per_m2": 2.87, "asymmetry": 0.03, "isotope": "2H", "quadrupole_coupling_size_MHz": 0.198, "highest_NQR_line_MHz": 0.15}, "H4": {"Vzz_1e21_V_per_m2": 2.93, "asymmetry": 0.05, "isotope": "2H", "quadrupole_coupling_size_MHz": 0.202, "highest_NQR_line_MHz": 0.154}, "H5": {"Vzz_1e21_V_per_m2": 2.81, "asymmetry": 0.06, "isotope": "2H", "quadrupole_coupling_size_MHz": 0.194, "highest_NQR_line_MHz": 0.148}, "H6": {"Vzz_1e21_V_per_m2": 2.84, "asymmetry": 0.04, "isotope": "2H", "quadrupole_coupling_size_MHz": 0.196, "highest_NQR_line_MHz": 0.149}, "H7": {"Vzz_1e21_V_per_m2": 2.89, "asymmetry": 0.08, "isotope": "2H", "quadrupole_coupling_size_MHz": 0.2, "highest_NQR_line_MHz": 0.153}, "H8": {"Vzz_1e21_V_per_m2": 2.86, "asymmetry": 0.06, "isotope": "2H", "quadrupole_coupling_size_MHz": 0.198, "highest_NQR_line_MHz": 0.151}, "H9": {"Vzz_1e21_V_per_m2": 2.85, "asymmetry": 0.07, "isotope": "2H", "quadrupole_coupling_size_MHz": 0.197, "highest_NQR_line_MHz": 0.151}, "H10": {"Vzz_1e21_V_per_m2": 2.56, "asymmetry": 0.03, "isotope": "2H", "quadrupole_coupling_size_MHz": 0.177, "highest_NQR_line_MHz": 0.134}, "H11": {"Vzz_1e21_V_per_m2": 2.8, "asymmetry": 0.03, "isotope": "2H", "quadrupole_coupling_size_MHz": 0.193, "highest_NQR_line_MHz": 0.147}, "H12": {"Vzz_1e21_V_per_m2": 2.84, "asymmetry": 0.04, "isotope": "2H", "quadrupole_coupling_size_MHz": 0.196, "highest_NQR_line_MHz": 0.149}, "H13": {"Vzz_1e21_V_per_m2": 2.75, "asymmetry": 0.02, "isotope": "2H", "quadrupole_coupling_size_MHz": 0.19, "highest_NQR_line_MHz": 0.143}, "H14": {"Vzz_1e21_V_per_m2": 2.92, "asymmetry": 0.06, "isotope": "2H", "quadrupole_coupling_size_MHz": 0.202, "highest_NQR_line_MHz": 0.154}, "H15": {"Vzz_1e21_V_per_m2": 2.83, "asymmetry": 0.04, "isotope": "2H", "quadrupole_coupling_size_MHz": 0.196, "highest_NQR_line_MHz": 0.149}, "H16": {"Vzz_1e21_V_per_m2": 2.65, "asymmetry": 0.08, "isotope": "2H", "quadrupole_coupling_size_MHz": 0.183, "highest_NQR_line_MHz": 0.141}, "O1": {"Vzz_1e21_V_per_m2": -14.9, "asymmetry": 0.02, "isotope": "17O", "quadrupole_coupling_size_MHz": 9.22, "highest_NQR_line_MHz": 2.77}, "O2": {"Vzz_1e21_V_per_m2": -22.1, "asymmetry": 0.7, "isotope": "17O", "quadrupole_coupling_size_MHz": 13.7, "highest_NQR_line_MHz": 3.8}, "O3": {"Vzz_1e21_V_per_m2": -22.4, "asymmetry": 0.95, "isotope": "17O", "quadrupole_coupling_size_MHz": 13.9, "highest_NQR_line_MHz": 3.7}, "O4": {"Vzz_1e21_V_per_m2": 14.8, "asymmetry": 0.36, "isotope": "17O", "quadrupole_coupling_size_MHz": 9.18, "highest_NQR_line_MHz": 2.69}, "O5": {"Vzz_1e21_V_per_m2": -22.4, "asymmetry": 0.65, "isotope": "17O", "quadrupole_coupling_size_MHz": 13.8, "highest_NQR_line_MHz": 3.88}, "N1": {"Vzz_1e21_V_per_m2": -2.6, "asymmetry": 0.03, "Vzz_axis": "at 61° to its shortest bond (to O)", "isotope": "14N", "quadrupole_coupling_size_MHz": 1.29, "highest_NQR_line_MHz": 0.974}, "N2": {"Vzz_1e21_V_per_m2": -14.3, "asymmetry": 0.73, "Vzz_axis": "at 65° to its shortest bond (to C)", "isotope": "14N", "quadrupole_coupling_size_MHz": 7.06, "highest_NQR_line_MHz": 6.57}}}, "structure": {"cell": {"a": 17.337, "b": 11.55, "c": 7.499, "beta": 94.56}, "sites": [["C", "4a", 0, 0.0112, 0], ["C", "4a", 0.0005, 0.1169, 0.4758], ["C", "4a", 0.104, 0.3543, 0.1902], ["C", "4a", 0.1104, 0.472, 0.2267], ["C", "4a", 0.1664, 0.2837, 0.2417], ["C", "4a", 0.1764, 0.5206, 0.314], ["C", "4a", 0.1906, 0.1318, 0.8309], ["C", "4a", 0.2226, 0.1996, 0.7035], ["C", "4a", 0.234, 0.3306, 0.3262], ["C", "4a", 0.2384, 0.4492, 0.3624], ["C", "4a", 0.2376, 0.067, 0.9523], ["C", "4a", 0.302, 0.2535, 0.3783], ["C", "4a", 0.3031, 0.2048, 0.6969], ["C", "4a", 0.3174, 0.0718, 0.9447], ["C", "4a", 0.3507, 0.1407, 0.8193], ["C", "4a", 0.3726, 0.277, 0.2708], ["C", "4a", 0.4352, 0.3143, 0.4115], ["H", "4a", 0.0371, 0.1353, 0.3671], ["H", "4a", 0.026, 0.1591, 0.596], ["H", "4a", 0.0511, 0.3197, 0.1247], ["H", "4a", 0.1284, 0.1294, 0.8359], ["H", "4a", 0.1623, 0.1914, 0.2162], ["H", "4a", 0.1787, 0.3874, 0.8409], ["H", "4a", 0.185, 0.2492, 0.6098], ["H", "4a", 0.2122, 0.0137, 0.0512], ["H", "4a", 0.2908, 0.4846, 0.4296], ["H", "4a", 0.2843, 0.1628, 0.3636], ["H", "4a", 0.3611, 0.3432, 0.1688], ["H", "4a", 0.355, 0.0214, 0.0373], ["H", "4a", 0.3907, 0.1982, 0.2065], ["H", "4a", 0.4129, 0.143, 0.8153], ["H", "4a", 0.4432, 0.3487, 0.9368], ["H", "4a", 0.493, 0.2835, 0.3909], ["O", "4a", 0.051, 0.067, 0.079], ["O", "4a", 0.0499, 0.3503, 0.7161], ["O", "4a", 0.4155, 0.2667, 0.5715], ["O", "4a", 0.4361, 0.4397, 0.4156], ["O", "4a", 0.4938, 0.0083, 0.0669], ["N", "4a", 0.0468, 0.4519, 0.6665], ["N", "4a", 0.3319, 0.2774, 0.5667]], "relaxed_in": "r²SCAN+rVV10", "starting_structure": "a measured one from the Crystallography Open Database"}, "ground_state": {"method": "r²SCAN+rVV10", "program": "dft", "energy_above_hull_meV_per_atom": 329, "magnetic_order": "none"}, "notes_on_the_results": {"notes": ["By Löwdin's projections, N1's p orbital along the axis of Vzz holds 1.13 electrons, and the two across it 1.06 each on average; N2's p orbital along the axis of Vzz holds 1.65 electrons, and the two across it 1.02 each on average. These counts move charge from anions to cations, so they compare only between sites with like neighbours, and to about 0.03 electron. In our tests such counts followed large changes of a gradient, but not always those of about 10%.", "Where the asymmetry is near 1, Vzz's sign and axis say little.", "The remaining notes are on the crystal's structure and ground state.", "Its volume ends 6% smaller than in the measured structure from which it began. The calculation leaves out thermal and zero-point expansion.", "In our tests on crystals of molecules, so narrow a gap in r²SCAN+rVV10 was typically 25 to 40% narrower than HSE06's, which may itself be too narrow."]}, "run_times": {"this_property": ["r²SCAN+rVV10 single point with electric field gradients (80 atoms, 60 k-points): 63 s on 16 vCPUs (Intel Xeon).", "r²SCAN+rVV10 single point (80 atoms, 60 k-points): 1.7 min on 16 vCPUs (Intel Xeon).", "Together these used 44 vCPU-minutes."]}}